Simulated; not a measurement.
{"formula": "CaLaGa3S7", "space_group": "P2_1", "property": "Bader charges", "method": {"name": "r²SCAN, with Bader's analysis of the density", "program": "our DFT code", "known_error": "In our tests on over 100 crystals, our DFT code's and VASP's mean charges of an element differed by 0.01 e in the median, and by about 0.3 e at most, in perchlorates, where our DFT code's match a calculation with all the electrons."}, "notes": ["Sites are numbered by element in the order of the structure's list, and are given only where an element's atoms differ by 0.05 e or more.", "A Bader charge is not an oxidation state: in a salt it's usually smaller, and in an alloy it also counts how the atoms share the space.", "Our own script averages the atoms' charges, and gives any maximum of the density on a bond between two like atoms of a non-metal or metalloid to those atoms.", "The remaining notes are on the crystal's structure and ground state.", "The gap in r²SCAN is typically 20 to 30% too narrow, by our tests."], "values": {"mean_charges_e": {"Ca": 1.59, "La": 2.01, "Ga": 1.33, "S": -1.09}, "charges_of_unlike_sites_e": {"S1": -1.17, "S2": -1.12, "S3": -1.07, "S4": -1.05, "S5": -1.03, "S6": -1.04, "S7": -1.12}, "mean_basin_volumes_Å3": {"Ca": 14.9, "La": 21.9, "Ga": 12.5, "S": 30.4}}, "structure": {"cell": {"a": 6.238, "b": 9.572, "c": 9.63, "beta": 88.98}, "sites": [["Ca", "2a", 0.0386, 0, 0.4218], ["La", "2a", -0.0022, 0.2984, 0.1021], ["Ga", "2a", 0.4534, 0.4969, 0.8986], ["Ga", "2a", 0.4632, 0.7924, 0.5996], ["Ga", "2a", 0.5077, 0.1473, 0.7578], ["S", "2a", 0.184, 0.292, 0.3908], ["S", "2a", 0.1927, 0.0032, 0.1079], ["S", "2a", 0.276, 0.9823, 0.683], ["S", "2a", 0.2497, 0.5739, 0.0856], ["S", "2a", 0.2729, 0.2959, 0.8565], ["S", "2a", 0.2773, 0.7439, 0.4042], ["S", "2a", 0.2954, 0.623, 0.7284]], "relaxed_in": "r²SCAN", "starting_structure": "a calculated one from the Materials Project"}, "ground_state": {"method": "r²SCAN", "program": "our DFT code", "energy_above_hull_meV_per_atom": 13, "magnetic_order": "none"}, "run_times": {"this_property": ["Our DFT code, r²SCAN single point with Bader charges (24 atoms, 72 k-points): 30 s on 16 vCPUs (AMD EPYC)."]}}